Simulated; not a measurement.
{"formula": "MnPO3F·2H2O", "space_group": "P-1", "property": "infrared spectrum", "method": {"name": "r²SCAN+U+rVV10 (U = 1.7 eV on Mn), from the harmonic vibrations at Γ and the Born charges, with those charges from Berry phases, and with the electronic permittivity in HSE06", "program": "dft", "known_error": "In our tests of r²SCAN on 200 measured infrared and Raman lines of 41 crystals, half of the frequencies were within 1.6% and nine in ten within 7%, soft ones worst, but no intensity was compared with a measurement; none of those tests was on a magnet."}, "notes": ["In our tests HSE06's electronic permittivity was 5% below the measured one in MnO, and 7 to 25% below PBEsol+U's in four oxides.", "By symmetry, the optical modes are 36Ag, seen in Raman spectra alone; and 33Au, seen in infrared spectra alone.", "Only a few kinds of bond are examined in naming a mode's motion, so it may also stretch others.", "The lines are at their harmonic, transverse frequencies. Stability away from Γ wasn't calculated. Intensities are areas, averaged over directions and for a mole of the formula as it's written. A relative one has the largest as 100, and is null where symmetry forbids the line. Only the main shares of the kinetic energy are given.", "Harmonic stretches of bonds to H lie several per cent above the real ones.", "The remaining notes are on the crystal's structure and ground state.", "In our tests on oxides of divalent Mn or Ni, the gap in r²SCAN with a U was mostly too narrow, by up to 1.8 eV.", "r²SCAN+U+rVV10 can choose the wrong magnetic order, or give one to a crystal that really has none."], "values": {"infrared_active_lines": 33, "strongest_line_cm-1": 3338, "its_intensity_km_per_mol": 1431, "total_intensity_km_per_mol": 8397, "highest_polar_longitudinal_frequency_cm-1": 3672, "lines": [{"frequency_cm-1": 78, "symmetry": "Ag", "relative_intensity": null, "raman_active": true, "kinetic_energy": "O 42%, Mn 41%"}, {"frequency_cm-1": 82, "symmetry": "Ag", "relative_intensity": null, "raman_active": true, "kinetic_energy": "O 44%, F 29%"}, {"frequency_cm-1": 97, "symmetry": "Ag", "relative_intensity": null, "raman_active": true, "kinetic_energy": "O 43%, Mn 28%, F 19%"}, {"frequency_cm-1": 124, "symmetry": "Au", "relative_intensity": 0, "raman_active": false, "kinetic_energy": "O 69%, F 21%", "motion": "turns PO₃F groups"}, {"frequency_cm-1": 127, "symmetry": "Ag", "relative_intensity": null, "raman_active": true, "kinetic_energy": "O 78%", "motion": "shifts H₂O groups"}, {"frequency_cm-1": 128, "symmetry": "Au", "relative_intensity": 1, "raman_active": false, "kinetic_energy": "O 76%", "motion": "shifts H₂O groups"}, {"frequency_cm-1": 134, "symmetry": "Ag", "relative_intensity": null, "raman_active": true, "kinetic_energy": "Mn 34%, O 30%, F 26%"}, {"frequency_cm-1": 137, "symmetry": "Au", "relative_intensity": 1, "raman_active": false, "kinetic_energy": "F 37%, O 36%, Mn 23%"}, {"frequency_cm-1": 144, "symmetry": "Ag", "relative_intensity": null, "raman_active": true, "kinetic_energy": "O 53%, F 22%"}, {"frequency_cm-1": 151, "symmetry": "Ag", "relative_intensity": null, "raman_active": true, "kinetic_energy": "O 64%, Mn 21%"}, {"frequency_cm-1": 160, "symmetry": "Au", "relative_intensity": 6, "raman_active": false, "kinetic_energy": "O 51%, Mn 29%"}, {"frequency_cm-1": 166, "symmetry": "Ag", "relative_intensity": null, "raman_active": true, "kinetic_energy": "O 74%"}, {"frequency_cm-1": 183, "symmetry": "Au", "relative_intensity": 5, "raman_active": false, "kinetic_energy": "O 46%, Mn 27%, F 16%"}, {"frequency_cm-1": 189, "symmetry": "Ag", "relative_intensity": null, "raman_active": true, "kinetic_energy": "O 66%", "motion": "shifts H₂O groups"}, {"frequency_cm-1": 190, "symmetry": "Au", "relative_intensity": 1, "raman_active": false, "kinetic_energy": "O 62%", "motion": "shifts H₂O groups"}, {"frequency_cm-1": 206, "symmetry": "Au", "relative_intensity": 2, "raman_active": false, "kinetic_energy": "O 62%, F 16%"}, {"frequency_cm-1": 212, "symmetry": "Ag", "relative_intensity": null, "raman_active": true, "kinetic_energy": "O 55%, Mn 27%"}, {"frequency_cm-1": 225, "symmetry": "Ag", "relative_intensity": null, "raman_active": true, "kinetic_energy": "Mn 46%, O 33%"}, {"frequency_cm-1": 226, "symmetry": "Au", "relative_intensity": 14, "raman_active": false, "kinetic_energy": "Mn 50%, O 40%"}, {"frequency_cm-1": 238, "symmetry": "Au", "relative_intensity": 1, "raman_active": false, "kinetic_energy": "O 78%"}, {"frequency_cm-1": 246, "symmetry": "Ag", "relative_intensity": null, "raman_active": true, "kinetic_energy": "O 75%"}, {"frequency_cm-1": 278, "symmetry": "Au", "relative_intensity": 11, "raman_active": false, "kinetic_energy": "O 74%"}, {"frequency_cm-1": 288, "symmetry": "Ag", "relative_intensity": null, "raman_active": true, "kinetic_energy": "O 68%"}, {"frequency_cm-1": 326, "symmetry": "Ag", "relative_intensity": null, "raman_active": true, "kinetic_energy": "O 73%", "motion": "shifts H₂O groups"}, {"frequency_cm-1": 335, "symmetry": "Au", "relative_intensity": 0, "raman_active": false, "kinetic_energy": "O 76%", "motion": "shifts H₂O groups"}, {"frequency_cm-1": 363, "symmetry": "Ag", "relative_intensity": null, "raman_active": true, "kinetic_energy": "O 63%, F 24%", "motion": "bends PO₃F groups"}, {"frequency_cm-1": 367, "symmetry": "Au", "relative_intensity": 0, "raman_active": false, "kinetic_energy": "O 77%", "motion": "stretches Mn–O"}, {"frequency_cm-1": 374, "symmetry": "Au", "relative_intensity": 1, "raman_active": false, "kinetic_energy": "O 68%"}, {"frequency_cm-1": 377, "symmetry": "Ag", "relative_intensity": null, "raman_active": true, "kinetic_energy": "O 59%, H 31%", "motion": "stretches Mn–O"}, {"frequency_cm-1": 404, "symmetry": "Au", "relative_intensity": 2, "raman_active": false, "kinetic_energy": "H 79%", "motion": "turns H₂O groups"}, {"frequency_cm-1": 406, "symmetry": "Ag", "relative_intensity": null, "raman_active": true, "kinetic_energy": "O 50%, H 36%"}, {"frequency_cm-1": 434, "symmetry": "Ag", "relative_intensity": null, "raman_active": true, "kinetic_energy": "O 62%, H 23%", "motion": "stretches Mn–O"}, {"frequency_cm-1": 437, "symmetry": "Au", "relative_intensity": 0, "raman_active": false, "kinetic_energy": "O 64%, H 17%", "motion": "bends PO₃F groups"}, {"frequency_cm-1": 485, "symmetry": "Au", "relative_intensity": 23, "raman_active": false, "kinetic_energy": "O 42%, H 37%", "motion": "bends PO₃F groups"}, {"frequency_cm-1": 506, "symmetry": "Au", "relative_intensity": 12, "raman_active": false, "kinetic_energy": "O 56%, H 16%, P 16%", "motion": "bends PO₃F groups"}, {"frequency_cm-1": 507, "symmetry": "Ag", "relative_intensity": null, "raman_active": true, "kinetic_energy": "O 51%, H 22%, P 18%", "motion": "bends PO₃F groups"}, {"frequency_cm-1": 520, "symmetry": "Au", "relative_intensity": 5, "raman_active": false, "kinetic_energy": "O 43%, H 30%, P 17%", "motion": "bends PO₃F groups"}, {"frequency_cm-1": 523, "symmetry": "Ag", "relative_intensity": null, "raman_active": true, "kinetic_energy": "O 40%, H 34%, P 17%", "motion": "bends PO₃F groups"}, {"frequency_cm-1": 531, "symmetry": "Ag", "relative_intensity": null, "raman_active": true, "kinetic_energy": "O 56%, F 20%", "motion": "bends PO₃F groups"}, {"frequency_cm-1": 540, "symmetry": "Au", "relative_intensity": 5, "raman_active": false, "kinetic_energy": "H 80%", "motion": "turns H₂O groups"}, {"frequency_cm-1": 561, "symmetry": "Au", "relative_intensity": 14, "raman_active": false, "kinetic_energy": "H 46%, O 36%"}, {"frequency_cm-1": 578, "symmetry": "Ag", "relative_intensity": null, "raman_active": true, "kinetic_energy": "H 47%, O 38%"}, {"frequency_cm-1": 602, "symmetry": "Au", "relative_intensity": 16, "raman_active": false, "kinetic_energy": "H 62%, O 30%", "motion": "turns H₂O groups"}, {"frequency_cm-1": 628, "symmetry": "Ag", "relative_intensity": null, "raman_active": true, "kinetic_energy": "H 80%, O 16%", "motion": "turns H₂O groups"}, {"frequency_cm-1": 663, "symmetry": "Ag", "relative_intensity": null, "raman_active": true, "kinetic_energy": "H 92%", "motion": "turns H₂O groups"}, {"frequency_cm-1": 677, "symmetry": "Au", "relative_intensity": 26, "raman_active": false, "kinetic_energy": "H 83%", "motion": "turns H₂O groups"}, {"frequency_cm-1": 732, "symmetry": "Ag", "relative_intensity": null, "raman_active": true, "kinetic_energy": "H 89%", "motion": "turns H₂O groups"}, {"frequency_cm-1": 791, "symmetry": "Au", "relative_intensity": 6, "raman_active": false, "kinetic_energy": "F 42%, H 27%, P 25%", "motion": "stretches P–F"}, {"frequency_cm-1": 796, "symmetry": "Ag", "relative_intensity": null, "raman_active": true, "kinetic_energy": "H 37%, F 34%, P 22%", "motion": "stretches P–F"}, {"frequency_cm-1": 804, "symmetry": "Au", "relative_intensity": 26, "raman_active": false, "kinetic_energy": "H 70%", "motion": "turns H₂O groups"}, {"frequency_cm-1": 854, "symmetry": "Ag", "relative_intensity": null, "raman_active": true, "kinetic_energy": "H 56%, F 16%", "motion": "turns H₂O groups"}, {"frequency_cm-1": 999, "symmetry": "Au", "relative_intensity": 11, "raman_active": false, "kinetic_energy": "O 89%", "motion": "stretches P–O symmetrically"}, {"frequency_cm-1": 1018, "symmetry": "Ag", "relative_intensity": null, "raman_active": true, "kinetic_energy": "O 85%", "motion": "stretches P–O symmetrically"}, {"frequency_cm-1": 1111, "symmetry": "Ag", "relative_intensity": null, "raman_active": true, "kinetic_energy": "O 56%, P 43%", "motion": "stretches P–O antisymmetrically"}, {"frequency_cm-1": 1116, "symmetry": "Au", "relative_intensity": 61, "raman_active": false, "kinetic_energy": "O 54%, P 44%", "motion": "stretches P–O antisymmetrically"}, {"frequency_cm-1": 1125, "symmetry": "Au", "relative_intensity": 63, "raman_active": false, "kinetic_energy": "O 56%, P 44%", "motion": "stretches P–O antisymmetrically"}, {"frequency_cm-1": 1131, "symmetry": "Ag", "relative_intensity": null, "raman_active": true, "kinetic_energy": "O 55%, P 43%", "motion": "stretches P–O antisymmetrically"}, {"frequency_cm-1": 1647, "symmetry": "Au", "relative_intensity": 21, "raman_active": false, "kinetic_energy": "H 93%", "motion": "bends H₂O groups"}, {"frequency_cm-1": 1656, "symmetry": "Ag", "relative_intensity": null, "raman_active": true, "kinetic_energy": "H 92%", "motion": "bends H₂O groups"}, {"frequency_cm-1": 1664, "symmetry": "Ag", "relative_intensity": null, "raman_active": true, "kinetic_energy": "H 94%", "motion": "bends H₂O groups"}, {"frequency_cm-1": 1673, "symmetry": "Au", "relative_intensity": 15, "raman_active": false, "kinetic_energy": "H 93%", "motion": "bends H₂O groups"}, {"frequency_cm-1": 3334, "symmetry": "Ag", "relative_intensity": null, "raman_active": true, "kinetic_energy": "H 94%", "motion": "stretches O–H"}, {"frequency_cm-1": 3338, "symmetry": "Au", "relative_intensity": 100, "raman_active": false, "kinetic_energy": "H 94%", "motion": "stretches O–H"}, {"frequency_cm-1": 3549, "symmetry": "Ag", "relative_intensity": null, "raman_active": true, "kinetic_energy": "H 95%", "motion": "stretches O–H"}, {"frequency_cm-1": 3557, "symmetry": "Au", "relative_intensity": 30, "raman_active": false, "kinetic_energy": "H 94%", "motion": "stretches O–H"}, {"frequency_cm-1": 3592, "symmetry": "Ag", "relative_intensity": null, "raman_active": true, "kinetic_energy": "H 95%", "motion": "stretches O–H"}, {"frequency_cm-1": 3597, "symmetry": "Au", "relative_intensity": 57, "raman_active": false, "kinetic_energy": "H 95%", "motion": "stretches O–H"}, {"frequency_cm-1": 3649, "symmetry": "Ag", "relative_intensity": null, "raman_active": true, "kinetic_energy": "H 94%", "motion": "stretches O–H"}, {"frequency_cm-1": 3651, "symmetry": "Au", "relative_intensity": 49, "raman_active": false, "kinetic_energy": "H 94%", "motion": "stretches O–H"}]}, "structure": {"cell": {"a": 5.436, "b": 5.663, "c": 7.891, "alpha": 80.63, "beta": 75.77, "gamma": 71.15}, "sites": [["Mn", "2i", 0.0288, 0.2987, 0.1799], ["H", "2i", 0.2223, 0.5768, 0.4689], ["H", "2i", 0.2334, 0.8397, 0.4803], ["H", "2i", 0.2843, 0.6687, 0.185], ["H", "2i", 0.4691, 0.3926, 0.1965], ["P", "2i", 0.3524, 0.0859, 0.7992], ["O", "2i", 0.1967, 0.6947, 0.5536], ["O", "2i", 0.2057, 0.316, 0.8995], ["O", "2i", 0.2549, 0.86, 0.8679], ["O", "2i", 0.2855, 0.499, 0.2343], ["O", "2i", 0.3482, 0.9725, 0.2346], ["F", "2i", 0.2793, 0.1687, 0.6117]], "relaxed_in": "r²SCAN+U+rVV10 (U = 1.7 eV on Mn)", "starting_structure": "a calculated one from the Materials Project"}, "ground_state": {"method": "r²SCAN+U+rVV10", "program": "dft", "energy_above_hull_meV_per_atom": 10, "magnetic_order": "antiferromagnetic"}, "notes_on_the_results": {"notes": ["The Born charges, as means over directions and each element's atoms, are 2.41 for Mn, 0.57 for H, 3.33 for P, −1.42 for O and −0.95 for F. A line's dipole needn't follow from the mean Born charges, since their principal values run from 0.29 to 1.23 for H, from −2.52 to −0.78 for O and from −1.56 to −0.63 for F."]}, "run_times": {"this_property": ["r²SCAN+U+rVV10 finite-difference Γ-point phonons with their ground state (48 atoms, 30 k-points, spin-polarised): 33 min on 16 vCPUs (Intel Xeon).", "r²SCAN+U+rVV10 single point with Berry-phase polarisation, 73 runs (48 atoms, 45 k-points, spin-polarised): 18 to 81 s each on 16 vCPUs, summing to 51 min.", "HSE06 single point (48 atoms, 8 k-points, spin-polarised): 49 s on 16 vCPUs (Intel Xeon).", "HSE06 DFPT permittivity and Born charges with their ground state (48 atoms, 8 k-points, further k-points of its own for the field's response, spin-polarised): 7.4 min on 32 vCPUs (Intel Xeon).", "Together these used 27 vCPU-hours."]}}